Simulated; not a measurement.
{"formula": "Mg2Pt4Si3", "space_group": "Cmce", "property": "Bader charges", "method": {"name": "r²SCAN, with Bader's analysis of the density", "program": "our DFT code", "known_error": "In our tests on over 100 crystals, our DFT code's and VASP's mean charges of an element differed by 0.01 e in the median, and by about 0.3 e at most, in perchlorates, where our DFT code's match a calculation with all the electrons."}, "notes": ["Sites are numbered by element in the order of the structure's list, and are given only where an element's atoms differ by 0.05 e or more.", "A Bader charge is not an oxidation state: in a salt it's usually smaller, and in an alloy it also counts how the atoms share the space.", "Our own script averages the atoms' charges, and gives any maximum of the density on a bond between two like atoms of a non-metal or metalloid to those atoms.", "Electrons between the atoms, as in an electride, count as an atom's unless the density has a maximum there.", "The values leave out spin–orbit coupling."], "structure": {"cell": {"a": 5.481, "b": 14.755, "c": 6.943}, "sites": [["Mg", "8f", 0, 0.0918, 0.3967], ["Pt", "8e", 0.25, 0.4325, 0.25], ["Pt", "8f", 0, 0.1781, 0.0351], ["Si", "4a", 0, 0, 0], ["Si", "8e", 0.25, 0.2645, 0.25]], "relaxed_in": "r²SCAN", "starting_structure": "a calculated one from the Alexandria database"}, "values": {"mean_charges_e": {"Mg": 1.66, "Pt": -1.69, "Si": 1.15}, "charges_of_unlike_sites_e": {"Pt1": -1.59, "Pt2": -1.79, "Si1": 1.1, "Si2": 1.18}, "mean_basin_volumes_Å3": {"Mg": 5.8, "Pt": 24.2, "Si": 10.7}}, "ground_state": {"method": "r²SCAN", "program": "our DFT code", "energy_above_hull_meV_per_atom": 42, "magnetic_order": "none"}, "run_times": {"this_property": ["Our DFT code, r²SCAN single point with Bader charges (18 atoms, 320 k-points): 21 s on 16 vCPUs (AMD EPYC)."]}}